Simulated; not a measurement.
{"formula": "TaNb6Mo5", "space_group": "Cmmm", "property": "orbital make-up of the electronic states", "method": {"name": "r²SCAN, with Löwdin's projections of the states", "program": "our DFT code", "known_error": "In our tests on 61 crystals, our DFT code and VASP agreed within 0.05 eV on a centre and 1 point on a share nine times in ten, but another choice of orbitals often changes a share by 10 to 60% of itself, and typically moves a centre by 0.1 eV, or by 0.3 for an early metal's d and 0.7 for a metal's p."}, "notes": ["Our DFT code projects the states on free atoms' orbitals, made orthogonal by Löwdin's method, and our own script averages over energy, so counts and shares are approximate.", "A shell's centre is the mean energy of the middle 80% of its filled states, over all its element's atoms, and its marks are the means around their 10% and 90% points. Its count includes its share of the bonds, so a formally empty shell has one too.", "Energies are from the Fermi level, and states are counted down to −17 eV. A shell may have gaps between its marks, so its centre is a mean and needn't be a level. Weight in a distant band can pull a mark far out, and the centre too.", "Densities of states are of both spins, and are converged to about 5%, except beside narrow peaks and in dips. Those at the Fermi level are averaged over about 0.1 eV, so beside a steep edge they take in its tail.", "The rest of the states lies in shells that aren't named, such as most elements' outer s, or in no orbital, as between the atoms. Most metals' empty p shells aren't projected on, so their neighbours' counts and shares take in part of that weight.", "These states are calculated without spin–orbit coupling, which would split Ta 5d."], "structure": {"cell": {"a": 4.571, "b": 13.674, "c": 6.482}, "sites": [["Ta", "2a", 0, 0, 0], ["Nb", "4l", 0, 0.5, 0.2542], ["Nb", "8n", 0, 0.1689, 0.2525], ["Mo", "2d", 0, 0, 0.5], ["Mo", "4i", 0, 0.3351, 0], ["Mo", "4j", 0, 0.3328, 0.5]], "relaxed_in": "r²SCAN", "starting_structure": "a calculated one from the Alexandria database"}, "values": {"filled_shells": {"Ta 5d": {"electrons_per_atom": 3.9, "centre_eV": -1.8, "lower_mark_eV": -3.6, "upper_mark_eV": -0.3}, "Nb 4d": {"electrons_per_atom": 4.2, "centre_eV": -2.0, "lower_mark_eV": -3.7, "upper_mark_eV": -0.5}, "Mo 4d": {"electrons_per_atom": 5.3, "centre_eV": -1.93, "lower_mark_eV": -3.6, "upper_mark_eV": -0.5}}, "states_at_the_fermi_level_per_eV_per_atom": 0.65, "mean_states_per_eV_per_atom_in_ranges_from_the_fermi_level": {"−1.5 to 0 eV": 1.27, "−0.3 to 0 eV": 0.99, "0 to 0.3 eV": 0.54, "0 to 1.5 eV": 0.48}, "shares_at_the_fermi_level_percent": {"Nb 4d": 37, "Mo 4d": 35, "Ta 5d": 10, "the rest": 18}, "states_at_the_fermi_level_per_eV_per_atom_of_its_element": {"Ta 5d": 0.82, "Nb 4d": 0.48, "Mo 4d": 0.54}}, "ground_state": {"method": "r²SCAN", "program": "our DFT code", "energy_above_hull_meV_per_atom": 28, "magnetic_order": "none"}, "notes_on_the_results": {"notes": ["Within 1.5 eV of the Fermi level the density of states, per eV and atom and averaged over about 0.1 eV, is highest (1.74) at −0.65 eV. It stays above half of that from −2.28 to −0.08 eV, which reaches beyond those 1.5 eV. Within 1.5 eV of the Fermi level it is lowest (0.39) at +1.35 eV."]}, "run_times": {"this_property": ["Our DFT code, r²SCAN single point with density of states (12 atoms, 384 k-points, 2,250-point k-mesh for the density of states): 49 s on 16 vCPUs (AMD EPYC)."]}}